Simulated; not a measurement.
{"property": "binding energies and charge levels of a defect pair", "host": "wurtzite AlN", "formula": "AlN", "space_group": "P6_3mc", "defect": "Ca on a site of Al next to Li on a site of Al", "symbol": "Ca_Al–Li_Al", "method": "The defects' values and the gaps are calculated by DFT, and not measured. The main ones are the hybrid HSE06's, with PBE0's and r²SCAN's beside them where those were obtained. The program is the DFT code (and for some runs version 0.2.0), a plane-wave PAW code, at 420 eV, with one mean-value k-point in each supercell. In every functional the cell is held at r²SCAN's lattice, and the host's sites and the distances between them are r²SCAN's. At each charge r²SCAN relaxed many starts in the small cell (sites, bonds made or broken, spins and random moves), and the best of those in the main cell. HSE06 then relaxed the best few at the charges that might be stable, with further starts where a carrier might settle on one atom. PBE0, whose gap is wider, relaxed HSE06's lowest states again. Charged cells have Kumagai and Oba's correction (Phys. Rev. B 89, 195205), by our own code, with the static permittivity. Band edges are the perfect crystal's in the same functional, a hybrid's from a coarse mesh plus r²SCAN's change to a fine one, and they aren't shifted to the measured gap. As a check of the size, r²SCAN's lowest structures were relaxed again in the large cell. There is no spin–orbit coupling, dispersion term or vibrational energy. Each run's spin is collinear and fixed. Open shells with no net spin were tried only on dangling bonds in a covalent crystal, or where some moments had turned over by themselves. Holes on separate anions were mostly tried only with parallel spins, so their net spin is undecided.", "known_error": "Against 60 measured levels of pairs, most of them in Si and none a deep one in an oxide, this method's HSE06 missed by 0.09 eV on average and by at most 0.42, so close levels or spins may be in the wrong order, and 14 of the 60 came out metastable or at or beyond a band's edge. Against 18 measured binding energies HSE06 missed by 0.21 eV on average and by at most 0.74, nearly always binding too strongly. Other functionals' values weren't checked against measurements. Levels in wide-gap oxides and nitrides are probably less sure, since they move with the share of exact exchange. The large cell moved about 95% of r²SCAN's levels and bindings by 0.09 eV or less, though it tends to move a layered host's further. Searching 61 defects again, with three times the random moves, found a lower state in HSE06 for 5 of them, by 0.2 to 0.5 eV, and at 7 of 183 stable charges.", "definitions": "The two parts are nearest neighbours of their kinds of site, and an interstitial lies beside its partner or on an atom beside it. A binding energy is the separate parts' energy less the pair's, so it's positive where they attract. At a fixed charge the parts share it in the cheapest way that their counted states allow, which may leave a hole (h⁺) or an electron (e⁻) to the crystal. At a given Fermi level each has its own stable charge, and electrons come and go at that level. A neutral defect is the lowest of its neutral state and its charged ones with their carriers given to the crystal, at the band's edge or self-trapped. Each charge has the lowest sites, shape and spin that were found for it, so a level may join states on unlike sites. Levels are thermodynamic. Stable charges, structures and unlabelled values are HSE06's. A level at or just beyond an edge is of a localised state, and may lie inside the real gap, above all where HSE06's is too narrow. Another functional's values are for the same charges, from its own valence band, and may lie outside its own gap. They're left out where no such state was obtained in it, or its lowest isn't counted. A state isn't counted if a carrier has over 30% of its weight spread on the far half of the atoms, so shallow, hydrogen-like levels are missing, and such a donor or acceptor shows as charged across the gap. Nor is one in which the host breaks down at an extreme charge, by joining its anions with more holes than the parts bring or by further atoms leaving their sites, though most that have a milder charge's shape do count, as do most pairs with v_O at +2. Such states weren't searched in full. A state's energy is its cell's less the perfect cell's, with its electrons exchanged at the valence band's top and no reservoir for its atoms. Its nearest atoms are in Å from its middle. An atom's moment is the spin in its share of the cell, which can be a neighbour's dangling bond's. A small v is a vacancy.", "notes_with_values_in_HSE06_unless_they_name_another_method": ["Some of these results are doubtful; see the notes after them."], "band_gap_eV": {"HSE06": 5.6, "PBE0": 6.32, "r2SCAN": 4.88}, "binding_energies": {"at_fixed_charge": [{"reaction": "Ca_Al(+1) + Li_Al(+1) → Ca_Al–Li_Al(+2)", "doubt": "Undecided, since in HSE06 it would move by +0.9 eV with the rearranged states that aren't counted.", "binding_eV": {"HSE06": 0.93, "PBE0": 0.93, "r2SCAN": 0.33, "r2SCAN_in_the_large_cell": 0.35}}, {"reaction": "Ca_Al(0) + Li_Al(+1) → Ca_Al–Li_Al(+1)", "doubt": "Undecided, since in HSE06 it would move by +0.4 eV with the rearranged states that aren't counted.", "binding_eV": {"HSE06": 1.29, "PBE0": 1.3, "r2SCAN": 0.72, "r2SCAN_in_the_large_cell": 0.73}}, {"reaction": "Ca_Al(0) + Li_Al(0) → Ca_Al–Li_Al(0)", "binding_eV": {"HSE06": 1.17, "PBE0": 1.18, "r2SCAN": 0.63, "r2SCAN_in_the_large_cell": 0.64}}, {"reaction": "Ca_Al(-1) + Li_Al(-1) → Ca_Al–Li_Al(-2)", "binding_eV": {"HSE06": -0.02, "PBE0": -0.02, "r2SCAN": -0.05, "r2SCAN_in_the_large_cell": -0.04}}, {"reaction": "Ca_Al(-1) + Li_Al(-2) → Ca_Al–Li_Al(-3)", "binding_eV": {"HSE06": -0.86, "PBE0": -0.86, "r2SCAN": -0.87, "r2SCAN_in_the_large_cell": -0.84}}], "by_fermi_level_in_HSE06": [{"fermi_level": "the valence band's top", "reaction": "Ca_Al(+1) + Li_Al(+1) → Ca_Al–Li_Al(+2)", "doubt": "Undecided, since in HSE06 it would move by +0.5 eV with the rearranged states that aren't counted.", "binding_eV": {"HSE06": 0.93}}, {"fermi_level": "mid-gap", "reaction": "Ca_Al(-1) + Li_Al(-2) → Ca_Al–Li_Al(-3)", "binding_eV": {"HSE06": -0.86}}, {"fermi_level": "the conduction band's bottom", "reaction": "Ca_Al(-1) + Li_Al(-2) → Ca_Al–Li_Al(-3)", "binding_eV": {"HSE06": -0.86}}], "between_neutral_defects_in_HSE06": {"binding_eV": {"HSE06": 1.17}, "with_their_carriers_in_the_crystal": []}, "further_apart_in_r2SCAN": {"charge": -3, "about": "Some pairings beyond nearest neighbours, on the nearest pair's kinds of site, each relaxed once at its spin, with no search. A negative energy means that it's bound more strongly.", "pairings": [{"sites_apart_Å": 4.37, "energy_above_the_nearest_pair_eV": {"r2SCAN": -0.19}}, {"sites_apart_Å": 4.37, "energy_above_the_nearest_pair_eV": {"r2SCAN": -0.18}}, {"sites_apart_Å": 4.37, "energy_above_the_nearest_pair_eV": {"r2SCAN": -0.13}}]}}, "stable_charges_in_HSE06": [2, 1, 0, -2, -3], "charge_transition_levels": [{"transition": "(+2/+1)", "above_valence_band_eV": {"HSE06": 0.1, "PBE0": 0.47, "r2SCAN": -0.35, "r2SCAN_in_the_large_cell": -0.32}, "below_conduction_band_in_HSE06_eV": 5.5}, {"transition": "(+1/0)", "above_valence_band_eV": {"HSE06": 0.6, "PBE0": 0.97, "r2SCAN": 0.17, "r2SCAN_in_the_large_cell": 0.17}, "below_conduction_band_in_HSE06_eV": 5.0}, {"transition": "(0/-2)", "above_valence_band_eV": {"HSE06": 1.66, "PBE0": 2.03, "r2SCAN": 0.95, "r2SCAN_in_the_large_cell": 0.94}, "below_conduction_band_in_HSE06_eV": 3.94}, {"transition": "(-2/-3)", "above_valence_band_eV": {"HSE06": 2.65, "PBE0": 3.03, "r2SCAN": 2.16, "r2SCAN_in_the_large_cell": 2.16}, "below_conduction_band_in_HSE06_eV": 2.95}], "levels_of_metastable_charges_between": [{"transition": "(0/-1)", "above_valence_band_eV": {"HSE06": 1.69, "PBE0": 2.06, "r2SCAN": 0.75, "r2SCAN_in_the_large_cell": 0.78}, "below_conduction_band_in_HSE06_eV": 3.91}, {"transition": "(-1/-2)", "above_valence_band_eV": {"HSE06": 1.63, "PBE0": 2.01, "r2SCAN": 1.15, "r2SCAN_in_the_large_cell": 1.1}, "below_conduction_band_in_HSE06_eV": 3.96}], "parts_alone": {"Ca_Al": {"stable_charges_in_HSE06": [1, 0, -1], "charge_transition_levels": [{"transition": "(+1/0)", "above_valence_band_eV": {"HSE06": 0.46, "PBE0": 0.83, "r2SCAN": 0.04, "r2SCAN_in_the_large_cell": 0.06}, "below_conduction_band_in_HSE06_eV": 5.14}, {"transition": "(0/-1)", "above_valence_band_eV": {"HSE06": 1.03, "PBE0": 1.4, "r2SCAN": 0.59, "r2SCAN_in_the_large_cell": 0.57}, "below_conduction_band_in_HSE06_eV": 4.57}]}, "Li_Al": {"stable_charges_in_HSE06": [1, 0, -1, -2], "charge_transition_levels": [{"transition": "(+1/0)", "above_valence_band_eV": {"HSE06": 0.48, "PBE0": 0.85, "r2SCAN": 0.08, "r2SCAN_in_the_large_cell": 0.07}, "below_conduction_band_in_HSE06_eV": 5.12}, {"transition": "(0/-1)", "above_valence_band_eV": {"HSE06": 1.1, "PBE0": 1.47, "r2SCAN": 0.63, "r2SCAN_in_the_large_cell": 0.63}, "below_conduction_band_in_HSE06_eV": 4.5}, {"transition": "(-1/-2)", "above_valence_band_eV": {"HSE06": 1.81, "PBE0": 2.18, "r2SCAN": 1.35, "r2SCAN_in_the_large_cell": 1.36}, "below_conduction_band_in_HSE06_eV": 3.79}]}}, "states": [{"method": "HSE06", "charge": 4, "stable_for_fermi_levels_eV": null, "net_spin_μB": 1, "structure": "One Ca lies on a 4-fold site of Al, with 5 N at 2.17 to 2.80 Å. One Li lies on a 4-fold site of Al, with 4 N at 1.96 to 2.13 Å. Those two atoms are 3.25 Å apart. Its largest moments, in μB, are 0.84 on N, -0.73 on N, 0.73 on N, 0.73 on N, -0.72 on N and 0.71 on N. With opposed moments it may be a broken-symmetry stand-in, in which case the true spin state and the gaps to other spins may differ.", "energy_eV": {"HSE06": -934.639}, "of_which_Kumagai_Oba_correction_eV": 3.055}, {"method": "HSE06", "charge": 3, "stable_for_fermi_levels_eV": null, "net_spin_μB": 2, "structure": "One Li lies on a 4-fold site of Al, with 4 N at 1.95 to 2.08 Å. One Ca lies 0.42 Å from a 4-fold site of Al, with 5 N at 2.17 to 2.57 Å. Those two atoms are 2.90 Å apart. Its largest moments, in μB, are 0.83 on N, 0.76 on N, 0.76 on N, -0.74 on N, -0.73 on N and 0.72 on N. With opposed moments it may be a broken-symmetry stand-in, in which case the true spin state and the gaps to other spins may differ.", "energy_eV": {"HSE06": -935.884}, "of_which_Kumagai_Oba_correction_eV": 1.687}, {"method": "HSE06", "charge": 2, "stable_for_fermi_levels_eV": [0.0, 0.1], "net_spin_μB": 3, "structure": "One Ca lies 0.42 Å from a 4-fold site of Al, with 5 N at 2.20 to 2.87 Å. One Li lies 0.42 Å from a 4-fold site of Al, with 4 N at 1.86 to 2.04 Å. Those two atoms are 3.03 Å apart. Of the host's other atoms, these have drawn together: N–N from 3.11 to 1.39 Å. Of the host's other atoms, these have drawn apart: Al–N from 1.89 to 3.17 Å. Its largest moments, in μB, are 0.74 on N, 0.73 on N, 0.41 on N, 0.40 on N and 0.12 on Li.", "energy_eV": {"HSE06": -937.043}, "of_which_Kumagai_Oba_correction_eV": 0.75, "nearest_atoms": ["Ca -0.94 1.18 -0.16", "Li 0.94 -1.18 0.16", "N 0.59 -1.09 1.98", "N -0.14 -2.36 -0.91", "N 2.36 -0.08 -0.74", "N -0.81 -1.14 -0.88", "N 0.72 2.53 -0.66", "N -2.64 2.52 -0.63", "N -0.99 1.56 2.17"], "next_state_found": {"method": "HSE06", "higher_by_eV": {"HSE06": 0.06}, "net_spin_μB": 3, "structure": "One Ca lies 0.51 Å from a 4-fold site of Al, with 5 N at 2.27 to 2.84 Å and 1 Li at 2.91 Å. One Li lies 0.43 Å from a 4-fold site of Al, with 4 N at 1.87 to 2.06 Å. Those two atoms are 2.91 Å apart. Of the host's other atoms, these have drawn together: N–N from 3.11 to 1.38 Å. Of the host's other atoms, these have drawn apart: Al–N from 1.89 to 3.17 Å. Its largest moments, in μB, are 0.74 on N, 0.71 on N, 0.42 on N, 0.39 on N and 0.10 on Ca."}}, {"method": "HSE06", "charge": 1, "stable_for_fermi_levels_eV": [0.1, 0.6], "net_spin_μB": 2, "structure": "One Ca lies 0.45 Å from a 4-fold site of Al, with 5 N at 2.19 to 2.86 Å. One Li lies 0.40 Å from a 4-fold site of Al, with 4 N at 1.86 to 2.04 Å. Those two atoms are 2.94 Å apart. Of the host's other atoms, these have drawn together: N–N from 3.11 to 1.38 Å. Of the host's other atoms, these have drawn apart: Al–N from 1.89 to 3.15 Å. Its largest moments, in μB, are 0.73 on N, 0.40 on N and 0.40 on N.", "energy_eV": {"HSE06": -936.942}, "of_which_Kumagai_Oba_correction_eV": 0.174, "nearest_atoms": ["Ca -0.89 1.15 -0.16", "Li 0.89 -1.15 0.16", "N 2.22 -0.14 -0.67", "N 0.55 -1.11 2.02", "N -0.19 -2.38 -0.90", "N -0.86 -1.17 -0.88", "N 0.72 2.54 -0.66", "N -2.64 2.50 -0.62", "N -1.01 1.55 2.17"], "next_state_found": {"method": "HSE06", "higher_by_eV": {"HSE06": 0.63}, "net_spin_μB": 2, "structure": "One Ca lies 0.33 Å from a 4-fold site of Al, with 5 N at 2.18 to 2.73 Å. One Li lies on a 4-fold site of Al, with 4 N at 1.93 to 2.11 Å. Those two atoms are 2.95 Å apart. Its largest moments, in μB, are 0.87 on N, 0.76 on N, 0.76 on N and -0.76 on N. With opposed moments it may be a broken-symmetry stand-in, in which case the true spin state and the gaps to other spins may differ."}}, {"method": "HSE06", "charge": 0, "stable_for_fermi_levels_eV": [0.6, 1.66], "net_spin_μB": 1, "structure": "One Ca lies 0.40 Å from a 4-fold site of Al, with 5 N at 2.21 to 2.89 Å. One Li lies 0.39 Å from a 4-fold site of Al, with 4 N at 1.87 to 2.04 Å. Those two atoms are 2.95 Å apart. Of the host's other atoms, these have drawn together: N–N from 3.11 to 1.39 Å. Of the host's other atoms, these have drawn apart: Al–N from 1.89 to 3.14 Å. Its largest moments, in μB, are 0.41 on N and 0.40 on N.", "energy_eV": {"HSE06": -936.347}, "of_which_Kumagai_Oba_correction_eV": 0, "nearest_atoms": ["Ca -0.90 1.16 -0.16", "Li 0.90 -1.16 0.16", "N 2.24 -0.18 -0.69", "N 0.57 -1.15 2.02", "N -0.16 -2.41 -0.91", "N -0.84 -1.20 -0.90", "N 0.76 2.52 -0.69", "N -2.65 2.48 -0.67", "N -0.99 1.50 2.07"], "next_state_found": {"method": "HSE06", "higher_by_eV": {"HSE06": 0.5}, "net_spin_μB": 1, "structure": "One N lies between the sites, with 1 N at 1.44 Å, 1 Li at 1.82 Å, 1 Al at 1.94 Å and 1 Ca at 2.44 Å. One Li lies 0.58 Å from a 4-fold site of Al, with 4 N at 1.82 to 2.09 Å and 2 Al at 2.60 to 2.62 Å. One Ca lies 0.50 Å from a 4-fold site of Al, with 5 N at 2.21 to 2.77 Å. A 4-fold site of N is empty, 1.41 Å from the N, 2.43 Å from the Li and 1.46 Å from the Ca. Its largest moments, in μB, are 0.71 on N and 0.13 on N."}}, {"method": "HSE06", "charge": -1, "stable_for_fermi_levels_eV": null, "net_spin_μB": 2, "structure": "One Li lies on a 4-fold site of Al, with 4 N at 1.91 to 2.24 Å. One Ca lies on a 4-fold site of Al, with 5 N at 2.18 to 2.80 Å. Those two atoms are 2.90 Å apart. Its largest moments, in μB, are 0.81 on N and 0.77 on N.", "energy_eV": {"HSE06": -934.659}, "of_which_Kumagai_Oba_correction_eV": 0.183}, {"method": "HSE06", "charge": -2, "stable_for_fermi_levels_eV": [1.66, 2.65], "net_spin_μB": 1, "structure": "One Li lies on a 4-fold site of Al, with 4 N at 1.98 to 2.07 Å. One Ca lies on a 4-fold site of Al, with 5 N at 2.16 to 2.78 Å. Those two atoms are 2.94 Å apart. Its largest moments, in μB, are 0.78 on N.", "energy_eV": {"HSE06": -933.025}, "of_which_Kumagai_Oba_correction_eV": 0.768, "nearest_atoms": ["Li -0.75 -0.44 -1.19", "Ca 0.75 0.44 1.19", "N -2.39 0.55 -1.68", "N -0.72 -2.36 -1.68", "N 0.97 0.56 -1.58", "N -1.09 -0.64 0.84", "N 2.64 -0.57 0.75", "N 0.84 2.58 0.75", "N 0.82 0.47 3.50"], "next_state_found": {"method": "HSE06", "higher_by_eV": {"HSE06": 0.05}, "net_spin_μB": 1, "structure": "One Li lies on a 4-fold site of Al, with 4 N at 1.99 to 2.04 Å. One Ca lies on a 4-fold site of Al, with 4 N at 2.17 to 2.22 Å. Those two atoms are 3.00 Å apart. Its largest moments, in μB, are 0.72 on N and 0.11 on N."}}, {"method": "HSE06", "charge": -3, "stable_for_fermi_levels_eV": [2.65, 5.6], "net_spin_μB": 0, "structure": "One Ca lies on a 4-fold site of Al, with 4 N at 2.20 to 2.25 Å. One Li lies on a 4-fold site of Al, with 4 N at 2.00 to 2.03 Å. Those two atoms are 2.95 Å apart. Of the host's other atoms, these have drawn together: Al–N from 3.08 to 2.18 Å.", "energy_eV": {"HSE06": -930.375}, "of_which_Kumagai_Oba_correction_eV": 1.717, "nearest_atoms": ["Ca 0.00 -0.88 -1.19", "Li 0.00 0.88 1.19", "N 0.00 -1.12 1.04", "N 0.00 0.85 3.20", "N -1.66 1.76 0.43", "N 1.66 1.76 0.43", "N 0.00 1.12 -2.12", "N -1.74 -1.99 -2.07", "N 1.74 -2.00 -2.07"], "next_state_found": {"method": "HSE06", "higher_by_eV": {"HSE06": 0.26}, "net_spin_μB": 0, "structure": "One Li lies on a 4-fold site of Al, with 4 N at 1.99 to 2.10 Å. One Ca lies on a 4-fold site of Al, with 5 N at 2.12 to 2.84 Å. Those two atoms are 2.94 Å apart."}}], "search": {"charges_tried": [-5, -4, -3, -2, -1, 0, 1, 2, 3, 4, 5], "r2SCAN_relaxations_in_the_small_cell": 722, "r2SCAN_relaxations_in_the_main_cell": 102, "HSE06_relaxations": 60}, "host_crystal": {"lattice": "relaxed in r²SCAN", "primitive_cell_Å": ["3.1066 0.0000 0.0000", "-1.5533 2.6904 0.0000", "0.0000 0.0000 4.9785"], "atoms_Å": ["Al 0.0000 1.7936 0.0010", "Al 1.5533 0.8968 2.4902", "N 0.0000 1.7936 1.9008", "N 1.5533 0.8968 4.3900"], "static_permittivity_in_r2SCAN_xx_yy_zz": [7.7, 7.7, 9.1], "supercells": {"small": {"atoms": 72, "nearest_image_Å": 9.6}, "main": {"atoms": 160, "nearest_image_Å": 12.4, "matrix": [[-4, 0, 0], [1, -2, 2], [2, 5, 0]], "k_point": [0.188, 0.145, 0.25]}, "large": {"atoms": 320, "nearest_image_Å": 15.9}}}, "notes_on_the_results": {"notes_with_values_in_HSE06_unless_they_name_another_method": ["Ca_Al–Li_Al(+2) has more bonds between the host's anions than at -3, so its further holes may be held by the rearranged host as much as by the defect.", "Ca_Al–Li_Al(+1) has more bonds between the host's anions than at -3, so its further holes may be held by the rearranged host as much as by the defect.", "Ca_Al–Li_Al(+1) has a state in which atoms of the host have joined or left their sites to take the further holes, which isn't counted. It would lie under the less positive charges for a Fermi level below 0.96 eV. The state that is given lies 0.36 eV above it.", "Ca_Al–Li_Al(+2) has a state in which atoms of the host have joined or left their sites to take the further holes, which isn't counted. It would lie under the less positive charges for a Fermi level below 0.81 eV. The state that is given lies 0.91 eV above it.", "Ca_Al–Li_Al(+3) has a state in which atoms of the host have joined or left their sites to take the further holes, which isn't counted. It would lie under the less positive charges for a Fermi level below 0.43 eV.", "Li_Al(+1) has another spin within 0.1 eV, so its spin is undecided.", "Li_Al(+3) has a state in which atoms of the host have joined or left their sites to take the further holes, which isn't counted. It would lie under the less positive charges for a Fermi level below 0.23 eV.", "Li_Al(+4) has a state in which atoms of the host have joined or left their sites to take the further holes, which isn't counted. It would lie under the less positive charges for a Fermi level below 0.09 eV."]}, "run_times": ["search of many r²SCAN relaxations, four at a time, in the small cell, 15 runs (72 atoms): 419 to 1,554 s each on 16 vCPUs (AMD EPYC).", "r²SCAN relaxation, in the main cell, 106 runs: 26 to 337 s each on 8 vCPUs (AMD EPYC, Intel Xeon).", "HSE06 band edges, in the primitive cell (4 atoms): 8 s on 32 vCPUs (AMD EPYC).", "r²SCAN band edges, in the primitive cell, 2 runs (4 atoms): 6 to 10 s each on 32 vCPUs (AMD EPYC).", "HSE06 relaxation, in the main cell, 61 runs: 5 to 17 s each on one H100.", "r²SCAN relaxation, in the large cell: 29 s on 32 vCPUs (AMD EPYC).", "r²SCAN relaxation, in the large cell, 6 runs: 5 to 8 s each on one H100.", "PBE0 relaxation, in the main cell, 7 runs: 4 to 7 s each on one H100.", "PBE0 band edges, in the primitive cell (4 atoms): 9 s on 32 vCPUs (AMD EPYC)."]}